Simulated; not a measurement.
{"formula": "GaAl4P5", "space_group": "Imm2", "property": "point defect", "of": {"defect": "Mg on Ga's site"}, "method": {"name": "DD-RSH-CAM supercell at one k-point, with the atoms held where r²SCAN left them after a search in PBEsol, and corrected for its size", "program": "VASP 6.6.1, with our DFT code for the band gap and the permittivities, and pydefect 0.10.1 for the correction", "known_error": "Four deep acceptors' levels were 0.4 to 1.2 eV deeper than measured."}, "notes": ["Charges from +1 to −1 were calculated, in a supercell of 50 atoms whose images lie 9.5 Å apart. There, at one mean-value k-point, away from Γ, VASP relaxed seven defect structures with PBEsol, and then, with r²SCAN, the best at each charge that the defect held. A relaxation stops, often at its first step in the second functional, once it is predicted to gain under 4 meV more in the first or 8 meV in the second, and that gain is counted. One that runs out of steps may have up to 50 meV left. The size correction (after Kumagai and Oba) uses a static permittivity of 9.9.", "Only the nearest neighbours are listed, so longer bonds may be left out.", "The remaining notes are on the crystal's structure and ground state.", "The gap in r²SCAN is typically 20 to 30% too narrow, by our tests."], "structure": {"cell": {"a": 3.873, "b": 19.354, "c": 5.471}, "sites": [["Ga", "2a", 0, 0, 0], ["Al", "4d", 0, 0.1998, 0.0002], ["Al", "4d", 0, 0.4002, 0], ["P", "2b", 0, 0.5, 0.7497], ["P", "4d", 0, 0.0999, 0.7497], ["P", "4d", 0, 0.3, 0.7502]], "relaxed_in": "r²SCAN", "starting_structure": "a guess, made by putting other elements into another crystal's structure, and relaxing or resizing it with learned potentials"}, "values": {"host_band_gap_eV": 2.45, "stable_charges": [0, -1], "further_charges_may_be_stable": true, "transition_levels": [{"charges": "0/-1", "above_valence_band_eV": 0.28, "below_conduction_band_eV": 2.17}]}, "ground_state": {"method": "r²SCAN", "program": "our DFT code", "energy_above_hull_meV_per_atom": 2, "magnetic_order": "none"}, "notes_on_the_results": {"notes": ["VASP then ran DD-RSH-CAM on two of the defect's structures and on the perfect cell, with the atoms held. Those are the states that were stable in r²SCAN or might become so, and the hybrid hasn't tested any other charge. The valence-band top is the perfect cell's highest level, moved by r²SCAN's step from its k-point to the true top, and the gap of 2.4 eV is DD-RSH-CAM's by our DFT code. DD-RSH-CAM's share of exact exchange falls from 100% at short range to 13% at long range, which is the inverse of the crystal's electronic permittivity, and is half way between at 0.4 Å.", "As the Fermi level rises through the gap, the defect's charge goes from 0 to −1. (0/−1) lies 0.28 eV above the valence-band top and 2.17 eV below the conduction-band bottom. No positive state was found to be stable in the gap (but no starting structure put a second hole into the first one's distortion).", "Counting from the valence-band top, the study from r²SCAN's energies, in HSE06's gap of 2.3 eV, has (0/−1) at 0.28 eV. That puts (0/−1) 2.00 eV below HSE06's conduction-band bottom. That study's energy at a charge of 0 isn't plain r²SCAN's, whose self-interaction tends to spread a carrier. The trapped hole's energy is taken from its orbital, as calculated in the same structure without that carrier.", "At a charge of −1, it has 4 P at 2.47 Å, where Ga had 4 P at 2.37 Å. At a charge of 0, with one unpaired electron and 45% of the atoms' spin on one P, it has 4 P at 2.43 to 2.73 Å, where Ga had 4 P at 2.37 Å."]}, "run_times": {"this_property": ["Our DFT code, r²SCAN DFPT permittivity and Born charges with their ground state (10 atoms, 80 k-points, further k-points of its own for the field's response): 26 s on 16 vCPUs (AMD EPYC).", "Our DFT code, RPA@r²SCAN dielectric matrix at one q-point with its ground state (10 atoms, 9 k-points, 855 empty bands, 150 eV screening cutoff): 35 s on 16 vCPUs (AMD EPYC).", "Our DFT code, DD-RSH-CAM single point (10 atoms, 64 k-points): 46 s on 16 vCPUs (AMD EPYC).", "Our DFT code, DD-RSH-CAM's screened stand-in single point with band energies (10 atoms, 64 k-points, bands at 2 k-points): 63 s on 16 vCPUs (AMD EPYC).", "Our DFT code, r²SCAN single point (10 atoms, 48 k-points): 7 s on 4 vCPUs (AMD EPYC).", "Our DFT code, HSE06 single point with band energies (10 atoms, 64 k-points, bands at 2 k-points): 63 s on 16 vCPUs (AMD EPYC).", "Our DFT code, r²SCAN single point with band energies (10 atoms, 144 k-points, bands at 4 k-points): 11 s on 4 vCPUs (AMD EPYC).", "Our DFT code, r²SCAN DFPT Γ-point phonons, permittivity and Born charges with their ground state (10 atoms, 80 k-points, further k-points of its own for the field's response): 35 s on 16 vCPUs (AMD EPYC).", "pydefect, finite-size charge corrections, 10 runs: 2 to 3 s each on 4 vCPUs, summing to 21 s.", "Its runs, timed or not, include those on the perfect crystal, and the semilocal search for the defect's structures."]}}